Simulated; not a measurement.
{"formula": "La2O2(SeO3)", "space_group": "Pc", "property": "Pockels effect", "method": {"name": "r²SCAN perturbation theory for χ⁽²⁾, the Raman tensors, the Born charges and the vibrations at Γ, in a clamped cell at 0 K and at low optical frequency", "program": "The DFT code, with our own scripts for combining those by Veithen, Gonze and Ghosez's formula", "known_error": "In our tests on ten bulk crystals with gaps over 1.5 eV in r²SCAN, a main entry was typically 16% from the measured one and 0.6 to 1.3 times it, but three or four times off against films of AlN and GaN, and other entries were rougher."}, "notes": ["r is in Voigt's notation, with x along a, y along b and z normal to both. Symmetry gives the entries that aren't listed, and all change sign in the inverted crystal.", "Each largest value is over all polarisations of the light and directions of the field. The field's sense, which isn't given, is the one that makes r positive, and its parts' signs follow that.", "A field E changes the refractive index n by −n³rE/2.", "The electrons' and the ions' parts are given for the six largest entries only.", "The remaining notes are on the crystal's structure and ground state.", "The gap in r²SCAN is typically 20 to 30% too narrow, by our tests."], "caution": "The crystal's structure or ground state is in some doubt; see the notes after the results.", "values": {"largest_r_pm_per_V": 2.59, "largest_n3r_pm_per_V": 18.3, "largest_n3r_over_the_permittivity_along_the_field_pm_per_V": 0.98, "of_the_largest_r": {"light_polarised": "at θ = 26° from z and φ = 0° from x", "field": "at θ = 62° from z and φ = 0° from x", "electrons_part_pm_per_V": 0.17, "ions_part_pm_per_V": 2.42, "clamped_permittivity_along_the_field": 18.8, "vibrations_that_give_most": [{"frequency_cm-1": 41, "part_pm_per_V": 2.74, "kinetic_energy": "58% on La, 23% on O and 18% on Se"}, {"frequency_cm-1": 305, "part_pm_per_V": 1.34, "kinetic_energy": "94% on O"}]}, "r_pm_per_V": {"r31": 2.08, "r11": 1.35, "r33": 1.06, "r13": 0.67, "r51": 0.43, "r53": 0.29, "r21": 0.21, "r23": 0.14, "r42": 0.03, "r62": 0.01}, "electrons_parts_pm_per_V": {"r31": 0.04, "r11": -0.22, "r33": 0.21, "r13": 0.12, "r51": 0.11, "r53": 0.04}, "ions_parts_pm_per_V": {"r31": 2.05, "r11": 1.57, "r33": 0.86, "r13": 0.55, "r51": 0.33, "r53": 0.25}, "refractive_indices_for_light_polarised": {"at θ = 72° from z and φ = 0° from x": 1.895, "along b": 1.91, "along c": 1.942}}, "structure": {"cell": {"a": 8.858, "b": 11.278, "c": 5.719, "beta": 108.39}, "sites": [["La", "2a", 0, 0.1097, 0], ["La", "2a", 0.338, 0.1154, 0.6548], ["La", "2a", 0.6402, 0.3838, 0.8163], ["La", "2a", 0.6615, 0.111, 0.3373], ["Se", "2a", 0.3237, 0.3697, 0.1417], ["Se", "2a", 0.9628, 0.3645, 0.4531], ["O", "2a", 0.0286, 0.2518, 0.6532], ["O", "2a", 0.1654, 0.0007, 0.8298], ["O", "2a", 0.2466, 0.261, 0.2734], ["O", "2a", 0.4498, 0.2902, 0.0253], ["O", "2a", 0.4567, 0.4427, 0.3846], ["O", "2a", 0.4938, 0.0119, 0.9921], ["O", "2a", 0.6073, 0.2129, 0.6736], ["O", "2a", 0.8197, 0.4312, 0.5529], ["O", "2a", 0.8339, 0.0018, 0.1665], ["O", "2a", 0.8457, 0.2883, 0.1967]], "relaxed_in": "r²SCAN", "starting_structure": "a guess, made by putting other elements into another crystal's structure, and relaxing or resizing it with learned potentials"}, "ground_state": {"method": "r²SCAN", "program": "dft", "energy_above_hull_meV_per_atom": 8, "magnetic_order": "none"}, "notes_on_the_results": {"notes": ["The electrons' response keeps r²SCAN's own gap, which is about 4.0 eV on its k-mesh, though a mesh can miss the band edges. The cell is clamped, as above its acoustic resonances, so the part that a piezoelectric strain adds is left out.", "An assumed error of 0.06 eV/Å² in the force constants could change the largest r by about 0.64 pm/V.", "The product n³r is largest for about the same light and field as r.", "The ratio of n³r to the clamped permittivity along the field is largest for about the same light and field as r.", "The remaining notes are on the crystal's structure and ground state.", "The crystal lies 8 meV per atom above another structure of this formula, one from our own calculations in space group Cmc2_1."]}, "run_times": {"this_property": ["r²SCAN DFPT Raman tensors and χ⁽²⁾ with their ground state (32 atoms, 12 k-points, 45-point k-mesh for the density and further k-points of its own for the field's response): 7.5 min on 16 vCPUs (Intel Xeon).", "r²SCAN DFPT Γ-point phonons, permittivity and Born charges with their ground state (32 atoms, 24 k-points, further k-points of its own for the field's response): 3.1 min on 16 vCPUs (Intel Xeon).", "Together these used 2.8 vCPU-hours."]}}